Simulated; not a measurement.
{"formula": "Cs3Np2OCl10", "space_group": "I4/mmm", "property": "effective masses", "method": {"name": "r²SCAN+rVV10 without spin–orbit coupling or phonons, as the bare bands' conductivity masses, averaged over each edge's carriers at 300 K", "program": "The DFT code and BoltzTraP2 26.3.1"}, "notes": ["A carrier's mass is the harmonic mean over directions.", "The distance to the next band is the least at one k-point, among the states within 0.1 eV of the edge.", "The masses are averaged over magnetic domains.", "The moments are held in their order, which a real crystal may have lost at 300 K. Another order, even of nearly the same energy, can halve or double a heavy mass.", "Values are capped at 50 mₑ. A heavier mass is only rough, and the interpolation's noise can make it far too light.", "In reality an actinide's 5f bands are much changed by spin–orbit coupling and by correlation, which are left out, so the figures for any edge that is made of them are only a rough guide.", "The remaining notes are on the crystal's structure and ground state.", "A partly filled 5f shell has several states in r²SCAN, and a calculation can end in one that is up to 0.1 eV per atom above the lowest, with another gap and another ranking of the magnetic orders.", "The ground state's moments on neptunium are the spins alone, without the orbital moments that spin–orbit coupling brings. The real moments on neptunium, and their order, may be quite different, or they may vanish.", "r²SCAN puts the filled 5f levels of neptunium too high and the empty ones too low, so the real gap may be much wider than r²SCAN's, as it was by 1.5 to 2 eV in our tests of three dioxides.", "r²SCAN+rVV10 can choose the wrong magnetic order, or give one to a crystal that really has none."], "caution": "Some of these results are doubtful; see the notes after them.", "structure": {"cell": {"a": 7.593, "c": 18.381}, "sites": [["Cs", "2a", 0, 0, 0], ["Cs", "4d", 0, 0.5, 0.25], ["Np", "4e", 0, 0, 0.3893], ["O", "2b", 0, 0, 0.5], ["Cl", "4e", 0, 0, 0.2489], ["Cl", "16m", 0.2413, 0.2413, 0.3835]], "relaxed_in": "r²SCAN+rVV10", "starting_structure": "a guess, made by putting other elements into another crystal's structure, and relaxing or resizing it with learned potentials"}, "values": {"electron_mass_mₑ": "over 50", "electron_masses_by_direction_mₑ": {"in the ab plane": "over 50", "along c": "over 50"}, "electron_density_of_states_mass_mₑ": 14, "effective_density_of_conduction_states_at_300_K_per_cm3": 1.3e+21, "distance_to_the_next_conduction_band_of_its_spin_eV": 0.95, "hole_mass_mₑ": "over 50", "hole_masses_by_direction_mₑ": {"in the ab plane": "over 50", "along c": "over 50"}, "hole_density_of_states_mass_mₑ": 15, "effective_density_of_valence_states_at_300_K_per_cm3": 1.5e+21, "distance_to_the_next_valence_band_of_its_spin_eV": 0.09}, "ground_state": {"method": "r²SCAN+rVV10", "program": "dft", "energy_above_hull_meV_per_atom": 33, "magnetic_order": "antiferromagnetic"}, "notes_on_the_results": {"notes": ["Electrons: 240 mₑ in the ab plane and 55 along c, with a harmonic mean of 110. Their density-of-states mass, with all bands and valleys, is 14.0 mₑ. At the edge's own wavevector, the next band of its spin lies 0.97 eV higher. Among the states within 0.1 eV of the edge, that vertical distance falls to about 0.95 eV.", "Holes: 410 mₑ in the ab plane and 150 along c, with a harmonic mean of 260. Their density-of-states mass, with all bands and valleys, is 15.3 mₑ. At the edge's own wavevector, the next band of its spin lies 0.13 eV lower. Among the states within 0.1 eV of the edge, that vertical distance falls to about 0.09 eV.", "The gap of these bands, 0.42 eV, is well under HSE06's, 1.13, so their edges may be other states than the real ones, or have other shapes.", "The magnetic cell is twice as large as the crystal's primitive cell. That folds the bands, so the next band can be the same one, brought from another wavevector.", "The remaining notes are on the crystal's structure and ground state.", "A distortion to a lower symmetry strains the crystal by up to 0.5% and shifts atoms by up to 0.05 Å, which is averaged out in the structure that is given.", "The ground state's band edges weren't searched for again with spin–orbit coupling, so its gap with that may be too wide."], "on_the_method": {"known_error": "We have no test on magnets or on bands as narrow as its electrons' and holes', whose masses depend strongly on the functional, and whose real carriers often hop as small polarons."}}, "run_times": {"this_property": ["r²SCAN+rVV10 single point with band energies, 7 runs (32 atoms, 40 k-points, spin-polarised): from 12 min (bands at 2 k-points) to 23 min (bands at 160 k-points) on 32 vCPUs (Intel Xeon), summing to 2.1 h.", "BoltzTraP2, band interpolation and Boltzmann transport (32 atoms, 12 bands, 31 irreducible k-points): 3 s on 4 vCPUs (AMD EPYC).", "Together these used 66 vCPU-hours."]}}